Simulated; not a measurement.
{"material": "amorphous Si₉₂Sr₈ oxide", "nominal_atomic_percent": {"O": 65.75, "Si": 31.51, "Sr": 2.74}, "how_its_cells_were_made": "The learned potential PET-MAD-S 1.6 cooled 6 melts of about 100 atoms (starting temperature 4100 to 4500 K) at 90 to 99 K/ps, with its pressure corrected to DFT's, to 45% of their starting temperature, and then to 300 K in a few ps. VASP, in r²SCAN+rVV10 without spin, then relaxed each glass's atoms and volume at 0 K. Springs kept the hot anions from pairing. So fast a quench leaves more disorder than a real glass has, and the composition may really crystallise or unmix.", "cell": "Number 6 of 6. One cell's values scatter about the glass's.", "atoms_in_the_cell": {"O": 66, "Si": 32, "Sr": 2}, "structure": {"method": "A learned potential's quench, last relaxed in r²SCAN+rVV10 by our DFT code.", "cubic_cell_side_angstrom": 11.53, "positions_angstrom": {"O": [[7.01, 9.84, 5.53], [5.91, 4.6, 4.95], [7.6, 0.32, 3.96], [2.43, 1.21, 6.66], [10.15, 1.54, 11.33], [4.96, 0.08, 8.06], [10.72, 4.77, 6.65], [6.91, 2.45, 2.55], [8.02, 0.21, 10.48], [3.39, 5.08, 4.33], [4.35, 0.27, 5.32], [0.35, 1.3, 1.85], [1.97, 3.39, 5.88], [3.88, 9.28, 9.03], [11.33, 0.83, 6.71], [0.86, 4.49, 3.8], [1.16, 1.37, 10.88], [10.51, 5.23, 2.09], [4.12, 6.82, 8.43], [5.12, 0.51, 2.86], [3.07, 8.38, 1.96], [7.56, 4.66, 1.27], [9.69, 1.05, 8.71], [10.3, 10.61, 10.46], [0.28, 11.32, 4.02], [11.14, 7.38, 6.99], [7.84, 6.74, 11.26], [4.82, 4.53, 9.69], [1.36, 10.3, 6.28], [1.44, 5.99, 5.88], [5.81, 2.04, 9.58], [9.31, 2.54, 6.58], [1.4, 11.5, 8.67], [7.25, 9.37, 0.22], [1.22, 8.89, 3.96], [0.51, 6.05, 0.04], [6.72, 7.06, 5.58], [7.35, 4.23, 10.22], [10.57, 9.41, 8.23], [5.89, 7.94, 10.08], [10.71, 8.03, 10.61], [8.62, 8.26, 6.83], [9.68, 4.89, 11.18], [4.49, 2.43, 6.97], [5.2, 4.49, 2.49], [0.42, 8.23, 1.48], [8.18, 4.9, 6.17], [1.59, 10.51, 1.87], [6.59, 0.94, 6.28], [9.83, 3.89, 4.33], [2.55, 0.92, 3.35], [1.75, 8.26, 10.64], [10.7, 6.32, 4.54], [3.49, 0.71, 10.15], [5.61, 11.13, 10.71], [10.6, 9.43, 5.48], [5.95, 5.32, 7.46], [7.17, 0.12, 1.39], [6.05, 8.55, 7.58], [8.92, 11.48, 6.34], [8.45, 8.75, 9.6], [0.22, 3.52, 0.51], [2.22, 2.56, 8.7], [3.32, 4.5, 7.54], [5.61, 3.15, 0.33], [4.34, 2.64, 4.15]], "Si": [[0.54, 7.67, 11.48], [6.68, 5.48, 6.04], [7.52, 11.39, 5.52], [11.01, 4.94, 0.57], [7.37, 8.15, 10.67], [4.69, 4.21, 3.99], [4.04, 1.08, 3.95], [1.65, 8.89, 2.35], [11.37, 6.12, 6.02], [2.87, 2.86, 7.17], [7.08, 8.44, 6.35], [9.47, 3.99, 5.93], [10.15, 8.68, 6.84], [6.33, 3.69, 1.68], [1.96, 4.71, 4.99], [5.0, 0.63, 9.58], [6.7, 0.86, 2.73], [5.89, 3.49, 10.3], [2.06, 1.21, 9.56], [7.05, 10.97, 11.49], [10.01, 9.18, 9.76], [0.08, 1.93, 0.39], [8.11, 5.14, 11.35], [5.01, 0.94, 6.66], [9.58, 0.51, 10.22], [4.53, 5.23, 8.25], [1.26, 0.24, 7.05], [1.2, 0.27, 2.76], [9.8, 1.1, 7.1], [4.99, 8.2, 8.74], [10.85, 4.96, 3.62], [0.49, 9.98, 4.9]], "Sr": [[3.59, 9.56, 11.51], [1.84, 8.37, 8.27]]}}, "density": {"method": "The volume that VASP's r²SCAN+rVV10 gave after the learned potential's quench.", "known_error": "It was 4% from the measured density (root mean square) in 45 oxide glasses and dense films.", "g_per_cm3": 2.31}, "thermal_conductivity": {"method": "Calculated by the harmonic theory of Allen and Feldman, in r²SCAN+rVV10 without spin, by our plane-wave PAW DFT code. That relaxed the cell's atoms again at its volume, to 0.003 eV/Å, and found its force constants by perturbation theory, at 500 eV and Γ. They were interpolated to 4×4×4 wavevectors, with the long-ranged forces of the Born charges. A mode's diffusivity sums its couplings to the others by the heat flux, and we gave that sum's delta function a Gaussian's standard deviation of 1.5 meV, which is four spacings of the lower half of the modes. The modes have Bose–Einstein statistics, and the structure is frozen at every temperature. Anharmonicity, the long free paths of sound waves, any electrons' heat and a film's interfaces are left out.", "known_error": "It usually reads low, and it failed its check on films. For about 55 bulk oxide glasses at room temperature, it gave a median 0.8 of the measured value, and 0.65 to 1.1 for eight in ten. About a quarter of those were measured as diffusivities, which we multiplied by our own heat capacities. For 19 oxide and nitride films the median was 0.8 too, but that range was 0.5 to 1.6, and it predicted the changes between one laboratory's films no better than assuming none. In–Zn and In–Ga–Zn oxides read 0.45 to 0.75, and no oxide of Hf or Zr could be checked. Other temperatures are nearly unchecked, and the cold values can be much lower still, as Si₃N₄'s was at 100 K.", "at_300_k_w_per_m_k": 0.919, "along_x_y_and_z_at_300_k_w_per_m_k": [0.882, 0.907, 0.968], "by_temperature_w_per_m_k": {"100 K": 0.466, "150 K": 0.64, "200 K": 0.762, "250 K": 0.851, "300 K": 0.919, "400 K": 1.01, "500 K": 1.07, "600 K": 1.11}}, "dielectric_response": {"method": "Perturbation theory in r²SCAN+rVV10 by our DFT code, on a shifted 2×2×2 mesh, with the ions' part from the harmonic modes at Γ. One soft mode can dominate that part in a cell.", "known_error": "These weren't themselves checked against measurements. In 356 oxide cells both constants were a median 2% above those of a method in VASP, whose static constant erred by about 25% against measured oxides. That one was 1.6 to 1.8 times too high for five of nine films with much La or Zr, and only 0.4 to 0.6 of the four highest measured constants, those of Nb₂O₅, SrTa₂O₆, LaLuO₃ and a bismuth borate.", "electronic_dielectric_constant": 2.16, "static_dielectric_constant": 4.47, "mean_born_charges_e": {"O": -1.62, "Si": 3.2, "Sr": 2.36}}, "run_times": ["r²SCAN+rVV10 relaxation, perturbation theory with a field and Allen–Feldman sums in our DFT code (100 atoms): 432 s on 16 vCPUs (AMD EPYC)."]}